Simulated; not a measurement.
{"formula": "Sr2Pd4In3Ge", "space_group": "P-4m2", "property": "Bader charges", "method": {"name": "r²SCAN, with Bader's analysis of the density", "program": "our DFT code", "known_error": "In our tests on over 100 crystals, our DFT code's and VASP's mean charges of an element differed by 0.01 e in the median, and by about 0.3 e at most, in perchlorates, where our DFT code's match a calculation with all the electrons."}, "notes": ["Sites are numbered by element in the order of the structure's list, and are given only where an element's atoms differ by 0.05 e or more.", "A Bader charge is not an oxidation state: in a salt it's usually smaller, and in an alloy it also counts how the atoms share the space.", "Our own script averages the atoms' charges, and gives any maximum of the density on a bond between two like atoms of a non-metal or metalloid to those atoms.", "Electrons between the atoms, as in an electride, count as an atom's unless the density has a maximum there."], "values": {"mean_charges_e": {"Sr": 1.43, "Pd": -0.88, "In": 0.28, "Ge": -0.18}, "charges_of_unlike_sites_e": {"Pd1": -0.83, "Pd2": -0.82, "Pd3": -0.94, "In1": 0.33, "In2": 0.25}, "mean_basin_volumes_Å3": {"Sr": 19.7, "Pd": 24.6, "In": 22.2, "Ge": 22.2}}, "structure": {"cell": {"a": 4.703, "c": 10.249}, "sites": [["Sr", "2g", 0, 0.5, 0.2467], ["Pd", "1a", 0, 0, 0], ["Pd", "1b", 0.5, 0.5, 0], ["Pd", "2g", 0, 0.5, 0.6157], ["In", "1c", 0.5, 0.5, 0.5], ["In", "2g", 0, 0.5, 0.8757], ["Ge", "1d", 0, 0, 0.5]], "relaxed_in": "r²SCAN", "starting_structure": "a calculated one from the Alexandria database"}, "ground_state": {"method": "r²SCAN", "program": "our DFT code", "energy_above_hull_meV_per_atom": 67, "magnetic_order": "none"}, "run_times": {"this_property": ["Our DFT code, r²SCAN single point with Bader charges (10 atoms, 384 k-points): 41 s on 4 vCPUs (AMD EPYC)."]}}